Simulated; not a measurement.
{"subject": "Diffusion of Mo along the (11-24)[1-100] symmetric tilt boundary of Ru (hcp)", "series": ["Solutes and the host's own atoms diffusing along the (11-24)[1-100] symmetric tilt boundary of Ru (hcp), in which the moving element changes", "Diffusion of Mo along grain boundaries of Ru (hcp), in which the boundary changes", "Diffusion of Mo along the (11-24)[1-100] symmetric tilt boundary of metals, in which the host changes"], "method": "Plane-wave PAW r²SCAN, at a cutoff of 450 eV, with no spin–orbit coupling, zero-point energy, tunnelling or entropy. The periodic cell has 120 sites and one defect, 8.3 Å from its images. Its size is fixed, as are the atoms at its second boundary, 12.9 Å away. The perfect crystal's cell has 96 sites, and meshes that are about as dense. A learned potential proposed the defect's forms and the hops between them, some of several atoms at once, within about 4.5 Å of the boundary. An optimiser of ours then relaxed on r²SCAN's forces the forms that might be lowest, and the forms and saddles of the lowest routes, aiming at 0.03 eV/Å, on 6 k-points and with a Gaussian smearing of 0.25 eV. Those runs had no spin. It passed by those of the host's hops that the potential, corrected by the case's DFT results, put about 0.3 eV or more under their route's top. Hops in which atoms pass from site to site in a ring round the cell were left out. Each relaxed hop was traced from end to end, in steps that move no atom by more than about 1 Å, so a short one may have no points but its ends and its top. No frequencies were calculated. Each energy is a single point on 34 k-points, with a search for lower electronic states, extrapolated from a smearing of 0.15 eV. There the program solves a few k-points and interpolates to the rest, and the search's trials take a coarser mesh. The other methods are such single points on r²SCAN's deciding structures, on 34 k-points, scaled to their own volume of Ru: PBEsol (360 eV, lengths × 0.9954) and RPBE (360 eV, lengths × 1.0116). Lengths, charges and moments are r²SCAN's. A route is a chain of hops that carries Mo on without end, at least partly along the named direction, and its migration barrier is its highest point over that defect's lowest form. A guest and its vacancy or extra atom travel together, within about half the cell's width, so routes on which they part are left out. Each activation energy counts from the lowest state in its own cell, so where the boundary binds the mover it can have a higher one than the crystal and still carry more. An activation energy adds the cost of forming that defect from the lowest state of Mo in the same cell, with the host's atoms taken from or given to the perfect crystal.", "known_errors": "In random cases without a gap, a second search, twice as hard and on another potential, changed the easiest direction's value by 0.03 eV on average (2% of the mean value), and by over 0.1 eV in 4 of 32, and the other direction's by 0.02 eV on average (1% of the mean value), and by over 0.1 eV in 3 of 32. In tests, mostly of metals' grain boundaries, a new search in a cell of about twice the area changed the easiest direction's value by 0.15 eV on average (8% of the mean value), and by over 0.1 eV in 7 of 12, and the other direction's by 0.13 eV on average (6% of the mean value), and by over 0.1 eV in 3 of 11. One ordered boundary or interface at 0 K isn't a real one, which is more disordered and has many routes.", "lab_check": "This sort missed its lab check, of activation energies in metals. Differences between guests in one metal were off by 0.41 eV, or 148% of their measured size. Differences between metals' self-diffusion were off by 0.50 eV, or 54% of their measured size. Most guests' measurements are of the triple product, which includes segregation, and were compared with the route's top over the guest in the perfect crystal. The median of three of our higher-energy boundaries stood for a polycrystal. Each was taken in its easiest direction, though a real polycrystal needs the harder ones too.", "clean_boundary": {"method": "r²SCAN", "crystal": "hcp", "disorientation_deg": 76.47, "energy_J_m2": 1.985, "excess_volume_A": 0.33, "work_of_separation_J_m2": 5.03, "roomiest_hole_radius_A": 2.19, "roomiest_hole_radius_in_the_bulk_A": 1.89, "repeat_in_coincidence_cells": 1, "found_by": "A search of 1,062 trials on interatomic potentials, ranked by the learned PET-MAD, varied the grains' slide, the boundary's number of atoms and its repeat, at the crystal's composition. r²SCAN relaxed the lowest candidates, and this is the lowest of those that ended soundly, or the simplest that ties with it."}, "doubts": ["Some of these results are doubtful; see the notes after them."], "in_the_perfect_crystal": [{"defect": "Mo on a site", "searched": {"PET-MAD": {"starts": 5, "forms": 1}, "r²SCAN": {"forms": 1}}, "forms": [{"form": "A", "Mo": {"neighbours_A": {"Ru": [2.65, 2.65, 2.65, 2.65, 2.65, 2.65, 2.72, 2.72, 2.72, 2.72, 2.72, 2.72]}, "next_atom_beyond_those_A": 3.78, "Voronoi_volume_A3": 13.7, "from_the_nearest_Ru_site_A": 0.0, "Bader_charge_e": 0.85}, "over_the_lowest_form_eV": {"r²SCAN": 0.0}}], "lowest_form_over_the_lowest_state_of_Mo_here_eV": {"r²SCAN": 0.0, "PBEsol": 0.0, "RPBE": 0.0}}, {"defect": "Mo in place of Ru, with one Ru vacancy", "searched": {"PET-MAD": {"starts": 40, "forms": 15, "paths": 56}, "r²SCAN": {"forms": 11, "paths": 4, "further_tops_looked_at": 10}}, "forms": [{"form": "A", "Mo": {"neighbours_A": {"Ru": [2.64, 2.65, 2.65, 2.66, 2.67, 2.68, 2.69, 2.71, 2.71, 2.72, 2.73, 2.73]}, "next_atom_beyond_those_A": 3.76, "Voronoi_volume_A3": 13.7, "from_the_nearest_Ru_site_A": 0.03, "Bader_charge_e": 0.86}, "emptiest_Ru_site_before_it_was_emptied": {"neighbours_A": {"Ru": [2.64, 2.64, 2.64, 2.64, 2.64, 2.64, 2.7, 2.7, 2.7, 2.7, 2.7, 2.7]}, "next_atom_beyond_those_A": 3.78, "Voronoi_volume_A3": 13.5}, "nearest_atom_to_that_site_now_A": 2.59, "Mo_to_that_A": 5.02, "over_the_lowest_form_eV": {"r²SCAN": 0.0}}, {"form": "B", "Mo": {"neighbours_A": {"Ru": [2.65, 2.65, 2.65, 2.65, 2.65, 2.65, 2.72, 2.72, 2.72, 2.72, 2.74, 2.74]}, "next_atom_beyond_those_A": 3.77, "Voronoi_volume_A3": 13.7, "from_the_nearest_Ru_site_A": 0.0, "Bader_charge_e": 0.87}, "emptiest_Ru_site_before_it_was_emptied": {"neighbours_A": {"Ru": [2.64, 2.64, 2.64, 2.64, 2.64, 2.64, 2.7, 2.7, 2.7, 2.7, 2.7, 2.7]}, "next_atom_beyond_those_A": 3.78, "Voronoi_volume_A3": 13.5}, "nearest_atom_to_that_site_now_A": 2.61, "Mo_to_that_A": 5.41, "over_the_lowest_form_eV": {"r²SCAN": 0.0}}, {"form": "C", "Mo": {"neighbours_A": {"Ru": [2.62, 2.62, 2.63, 2.63, 2.68, 2.69, 2.69, 2.72, 2.72, 2.78, 2.78]}, "next_atom_beyond_those_A": 3.71, "Voronoi_volume_A3": 14.9, "from_the_nearest_Ru_site_A": 0.09, "Bader_charge_e": 0.83}, "emptiest_Ru_site_before_it_was_emptied": {"neighbours_A": {"Ru": [2.64, 2.64, 2.64, 2.64, 2.64, 2.64, 2.7, 2.7, 2.7, 2.7, 2.7, 2.7]}, "next_atom_beyond_those_A": 3.78, "Voronoi_volume_A3": 13.5}, "nearest_atom_to_that_site_now_A": 2.55, "Mo_to_that_A": 2.55, "over_the_lowest_form_eV": {"r²SCAN": 0.02}}, {"form": "D", "Mo": {"neighbours_A": {"Ru": [2.65, 2.65, 2.65, 2.65, 2.65, 2.65, 2.71, 2.72, 2.72, 2.72, 2.72, 2.76]}, "next_atom_beyond_those_A": 3.77, "Voronoi_volume_A3": 13.7, "from_the_nearest_Ru_site_A": 0.01, "Bader_charge_e": 0.85}, "emptiest_Ru_site_before_it_was_emptied": {"neighbours_A": {"Ru": [2.64, 2.64, 2.64, 2.64, 2.64, 2.64, 2.7, 2.7, 2.7, 2.7, 2.7, 2.7]}, "next_atom_beyond_those_A": 3.78, "Voronoi_volume_A3": 13.5}, "nearest_atom_to_that_site_now_A": 2.6, "Mo_to_that_A": 4.65, "over_the_lowest_form_eV": {"r²SCAN": 0.07}}, {"form": "E", "Mo": {"neighbours_A": {"Ru": [2.65, 2.65, 2.65, 2.65, 2.65, 2.65, 2.72, 2.72, 2.72, 2.72, 2.73, 2.73]}, "next_atom_beyond_those_A": 3.78, "Voronoi_volume_A3": 13.7, "from_the_nearest_Ru_site_A": 0.0, "Bader_charge_e": 0.85}, "emptiest_Ru_site_before_it_was_emptied": {"neighbours_A": {"Ru": [2.64, 2.64, 2.64, 2.64, 2.64, 2.64, 2.7, 2.7, 2.7, 2.7, 2.7, 2.7]}, "next_atom_beyond_those_A": 3.78, "Voronoi_volume_A3": 13.5}, "nearest_atom_to_that_site_now_A": 2.61, "Mo_to_that_A": 6.02, "over_the_lowest_form_eV": {"r²SCAN": 0.08}}], "lowest_form_over_the_lowest_state_of_Mo_here_eV": {"r²SCAN": 2.81, "PBEsol": 3.04, "RPBE": 2.65}, "main_hops": [{"hop": 1, "between_forms": ["C", "C"], "atoms_that_move_A": [["Mo", 2.46]], "Mo_at_the_top": {"neighbours_A": {"Ru": [2.44, 2.45, 2.45, 2.45]}, "next_atom_beyond_those_A": 2.99, "Voronoi_volume_A3": 17.3, "Bader_charge_e": 0.84}, "top_over_its_two_ends_eV": {"r²SCAN": [1.59, 1.59]}, "top_over_the_lowest_form_eV": {"r²SCAN": 1.61}}, {"hop": 2, "between_forms": ["C", "D"], "atoms_that_move_A": [["Ru", 2.67]], "Ru_at_the_top": {"neighbours_A": {"Ru": [2.39, 2.44, 2.44, 2.54, 2.8, 2.81, 2.84, 2.84]}, "next_atom_beyond_those_A": 3.45, "Voronoi_volume_A3": 16.7, "Bader_charge_e": 0.08}, "top_over_its_two_ends_eV": {"r²SCAN": [2.31, 2.27]}, "top_over_the_lowest_form_eV": {"r²SCAN": 2.34}}, {"hop": 3, "between_forms": ["E", "B"], "atoms_that_move_A": [["Ru", 2.58]], "Ru_at_the_top": {"neighbours_A": {"Ru": [2.45, 2.45, 2.45, 2.45]}, "next_atom_beyond_those_A": 2.94, "Voronoi_volume_A3": 17.2, "Bader_charge_e": 0.08}, "top_over_its_two_ends_eV": {"r²SCAN": [2.3, 2.37]}, "top_over_the_lowest_form_eV": {"r²SCAN": 2.37}}, {"hop": 4, "between_forms": ["E", "D"], "atoms_that_move_A": [["Ru", 2.68]], "Ru_at_the_top": {"neighbours_A": {"Ru": [2.39, 2.44, 2.44, 2.55, 2.79, 2.81, 2.81, 2.82]}, "next_atom_beyond_those_A": 3.47, "Voronoi_volume_A3": 16.7, "Bader_charge_e": 0.09}, "top_over_its_two_ends_eV": {"r²SCAN": [2.37, 2.38]}, "top_over_the_lowest_form_eV": {"r²SCAN": 2.45}}], "lowest_route_in_any_direction": {"hops_in_a_repeat": 14, "repeat_A": 4.26, "highest_hop": 4, "migration_barrier_eV": {"r²SCAN": 2.45, "PBEsol": 2.52, "RPBE": 2.25}}}, {"defect": "Mo as an interstitial, or on a site beside an interstitial Ru atom", "not_calculated": "The learned potential put this defect's forms, and any routes that it found, over 1 eV above another's."}], "at_the_boundary": [{"defect": "Mo on a site", "searched": {"PET-MAD": {"starts": 22, "forms": 6}, "r²SCAN": {"forms": 5}}, "forms": [{"form": "A", "Mo": {"height_A": 1.63, "neighbours_A": {"Ru": [2.61, 2.64, 2.64, 2.65, 2.68, 2.68, 2.73, 2.78, 2.79, 2.82, 2.87]}, "next_atom_beyond_those_A": 3.39, "Voronoi_volume_A3": 15.0, "from_the_nearest_Ru_site_A": 0.16, "Bader_charge_e": 0.85}, "over_the_lowest_form_eV": {"r²SCAN": 0.0}}, {"form": "B", "Mo": {"height_A": 0.0, "neighbours_A": {"Ru": [2.69, 2.69, 2.75, 2.75, 2.76, 2.76, 2.81, 2.81, 2.81, 2.81, 2.83, 2.83]}, "next_atom_beyond_those_A": 3.77, "Voronoi_volume_A3": 15.6, "from_the_nearest_Ru_site_A": 0.01, "Bader_charge_e": 0.8}, "over_the_lowest_form_eV": {"r²SCAN": 0.05}}, {"form": "C", "Mo": {"height_A": 4.33, "neighbours_A": {"Ru": [2.63, 2.66, 2.66, 2.66, 2.68, 2.7, 2.7, 2.71, 2.72, 2.72, 2.74, 2.76]}, "next_atom_beyond_those_A": 3.64, "Voronoi_volume_A3": 13.8, "from_the_nearest_Ru_site_A": 0.01, "Bader_charge_e": 0.85}, "over_the_lowest_form_eV": {"r²SCAN": 0.07}}], "lowest_form_over_the_lowest_state_of_Mo_here_eV": {"r²SCAN": 0.0, "PBEsol": 0.0, "RPBE": 0.0}}, {"defect": "Mo in place of Ru, with one Ru vacancy", "searched": {"PET-MAD": {"starts": 194, "forms": 173, "paths": 433}, "r²SCAN": {"forms": 26, "paths": 27, "further_tops_looked_at": 8}}, "forms": [{"form": "A", "Mo": {"height_A": 0.02, "neighbours_A": {"Ru": [2.52, 2.57, 2.62]}, "next_atom_beyond_those_A": 2.93, "Voronoi_volume_A3": 18.2, "from_the_nearest_Ru_site_A": 1.15, "Bader_charge_e": 0.86}, "emptiest_Ru_site_before_it_was_emptied": {"height_A": 1.16, "neighbours_A": {"Ru": [2.32, 2.52, 2.55, 2.57, 2.61, 2.63, 2.64, 2.79, 2.8, 2.83]}, "next_atom_beyond_those_A": 3.63, "Voronoi_volume_A3": 14.0}, "nearest_atom_to_that_site_now_A": 1.18, "Mo_to_that_A": 1.18, "over_the_lowest_form_eV": {"r²SCAN": 0.0}}, {"form": "B", "Mo": {"height_A": 1.58, "neighbours_A": {"Ru": [2.6, 2.61, 2.63, 2.67, 2.69, 2.76, 2.8, 2.8, 2.83, 2.92]}, "next_atom_beyond_those_A": 3.31, "Voronoi_volume_A3": 16.2, "from_the_nearest_Ru_site_A": 0.22, "Bader_charge_e": 0.83}, "emptiest_Ru_site_before_it_was_emptied": {"height_A": 1.16, "neighbours_A": {"Ru": [2.32, 2.52, 2.55, 2.57, 2.61, 2.63, 2.64, 2.79, 2.8, 2.83]}, "next_atom_beyond_those_A": 3.63, "Voronoi_volume_A3": 14.0}, "nearest_atom_to_that_site_now_A": 2.03, "Mo_to_that_A": 2.5, "over_the_lowest_form_eV": {"r²SCAN": 0.36}}, {"form": "C", "Mo": {"height_A": 1.16, "neighbours_A": {"Ru": [2.32, 2.51, 2.54, 2.58, 2.59, 2.63, 2.71, 2.76, 2.83, 2.86]}, "next_atom_beyond_those_A": 3.61, "Voronoi_volume_A3": 14.0, "from_the_nearest_Ru_site_A": 0.08, "Bader_charge_e": 0.81}, "emptiest_Ru_site_before_it_was_emptied": {"height_A": 1.16, "neighbours_A": {"Ru": [2.32, 2.52, 2.55, 2.57, 2.61, 2.63, 2.64, 2.79, 2.8, 2.83]}, "next_atom_beyond_those_A": 3.63, "Voronoi_volume_A3": 14.0}, "nearest_atom_to_that_site_now_A": 2.02, "Mo_to_that_A": 4.63, "over_the_lowest_form_eV": {"r²SCAN": 0.53}}, {"form": "D", "Mo": {"height_A": 1.17, "neighbours_A": {"Ru": [2.33, 2.5, 2.54, 2.6, 2.62, 2.62, 2.68, 2.78, 2.84, 2.84]}, "next_atom_beyond_those_A": 3.59, "Voronoi_volume_A3": 14.0, "from_the_nearest_Ru_site_A": 0.04, "Bader_charge_e": 0.8}, "emptiest_Ru_site_before_it_was_emptied": {"height_A": 1.16, "neighbours_A": {"Ru": [2.32, 2.52, 2.55, 2.57, 2.61, 2.63, 2.64, 2.79, 2.8, 2.83]}, "next_atom_beyond_those_A": 3.63, "Voronoi_volume_A3": 14.0}, "nearest_atom_to_that_site_now_A": 2.0, "Mo_to_that_A": 3.82, "over_the_lowest_form_eV": {"r²SCAN": 0.54}}, {"form": "E", "Mo": {"height_A": 1.63, "neighbours_A": {"Ru": [2.59, 2.63, 2.64, 2.64, 2.69, 2.69, 2.76, 2.78, 2.78, 2.8, 2.86]}, "next_atom_beyond_those_A": 3.38, "Voronoi_volume_A3": 15.0, "from_the_nearest_Ru_site_A": 0.16, "Bader_charge_e": 0.84}, "emptiest_Ru_site_before_it_was_emptied": {"height_A": 1.16, "neighbours_A": {"Ru": [2.32, 2.52, 2.55, 2.57, 2.61, 2.63, 2.64, 2.79, 2.8, 2.83]}, "next_atom_beyond_those_A": 3.63, "Voronoi_volume_A3": 14.0}, "nearest_atom_to_that_site_now_A": 2.02, "Mo_to_that_A": 4.57, "over_the_lowest_form_eV": {"r²SCAN": 0.55}}, {"form": "F", "Mo": {"height_A": 1.2, "neighbours_A": {"Ru": [2.35, 2.51, 2.53, 2.58, 2.67, 2.69, 2.77, 2.84, 2.88]}, "next_atom_beyond_those_A": 3.54, "Voronoi_volume_A3": 16.0, "from_the_nearest_Ru_site_A": 0.09, "Bader_charge_e": 0.8}, "emptiest_Ru_site_before_it_was_emptied": {"height_A": 1.78, "neighbours_A": {"Ru": [2.6, 2.61, 2.63, 2.64, 2.66, 2.68, 2.68, 2.69, 2.75, 2.76, 2.8]}, "next_atom_beyond_those_A": 3.56, "Voronoi_volume_A3": 14.6}, "nearest_atom_to_that_site_now_A": 2.56, "Mo_to_that_A": 2.56, "over_the_lowest_form_eV": {"r²SCAN": 1.39}}, {"form": "G", "Mo": {"height_A": 1.61, "neighbours_A": {"Ru": [2.58, 2.65, 2.65, 2.68, 2.68, 2.72, 2.72, 2.78, 2.81, 2.84, 2.88]}, "next_atom_beyond_those_A": 3.37, "Voronoi_volume_A3": 15.2, "from_the_nearest_Ru_site_A": 0.18, "Bader_charge_e": 0.84}, "emptiest_Ru_site_before_it_was_emptied": {"height_A": 1.78, "neighbours_A": {"Ru": [2.6, 2.61, 2.63, 2.64, 2.66, 2.68, 2.68, 2.69, 2.75, 2.76, 2.8]}, "next_atom_beyond_those_A": 3.56, "Voronoi_volume_A3": 14.6}, "nearest_atom_to_that_site_now_A": 2.52, "Mo_to_that_A": 3.73, "over_the_lowest_form_eV": {"r²SCAN": 1.45}}, {"form": "H", "Mo": {"height_A": 1.17, "neighbours_A": {"Ru": [2.33, 2.52, 2.56, 2.62, 2.63, 2.64, 2.66, 2.79, 2.83, 2.87]}, "next_atom_beyond_those_A": 3.61, "Voronoi_volume_A3": 14.3, "from_the_nearest_Ru_site_A": 0.02, "Bader_charge_e": 0.81}, "emptiest_Ru_site_before_it_was_emptied": {"height_A": 1.78, "neighbours_A": {"Ru": [2.6, 2.61, 2.63, 2.64, 2.66, 2.68, 2.68, 2.69, 2.75, 2.76, 2.8]}, "next_atom_beyond_those_A": 3.56, "Voronoi_volume_A3": 14.6}, "nearest_atom_to_that_site_now_A": 2.56, "Mo_to_that_A": 4.59, "over_the_lowest_form_eV": {"r²SCAN": 1.52}}], "main_hops": [{"hop": 1, "between_forms": ["C", "B"], "atoms_that_move_A": [["Mo", 2.57], ["Ru", 2.56]], "Mo_at_the_top": {"height_A": 1.05, "neighbours_A": {"Ru": [2.47, 2.47, 2.48, 2.61, 2.61, 2.71, 2.73]}, "next_atom_beyond_those_A": 3.04, "Voronoi_volume_A3": 15.6, "Bader_charge_e": 0.85}, "top_over_its_two_ends_eV": {"r²SCAN": [0.89, 1.06]}, "top_over_the_lowest_form_eV": {"r²SCAN": 1.42}}, {"hop": 2, "between_forms": ["B", "F"], "atoms_that_move_A": [["Mo", 2.43]], "Mo_at_the_top": {"height_A": 1.2, "neighbours_A": {"Ru": [2.36, 2.46, 2.5, 2.59, 2.68, 2.78, 2.92]}, "next_atom_beyond_those_A": 3.11, "Voronoi_volume_A3": 16.8, "Bader_charge_e": 0.81}, "top_over_its_two_ends_eV": {"r²SCAN": [1.3, 0.27]}, "top_over_the_lowest_form_eV": {"r²SCAN": 1.66}}, {"hop": 3, "between_forms": ["G", "E"], "atoms_that_move_A": [["Ru", 2.57]], "Ru_at_the_top": {"height_A": 1.23, "neighbours_A": {"Ru": [2.37, 2.43, 2.5, 2.59, 2.66, 2.75, 2.86, 2.91]}, "next_atom_beyond_those_A": 3.15, "Voronoi_volume_A3": 16.2, "Bader_charge_e": -0.0}, "top_over_its_two_ends_eV": {"r²SCAN": [0.31, 1.21]}, "top_over_the_lowest_form_eV": {"r²SCAN": 1.76}}, {"hop": 4, "between_forms": ["one that isn't listed", "one that isn't listed"], "atoms_that_move_A": [["Ru", 2.53]], "Ru_at_the_top": {"height_A": 1.18, "neighbours_A": {"Ru": [2.36, 2.44, 2.51, 2.57, 2.75, 2.75, 2.77]}, "next_atom_beyond_those_A": 3.01, "Voronoi_volume_A3": 16.1, "Bader_charge_e": -0.01}, "top_over_the_lowest_form_eV": {"r²SCAN": 1.78}}, {"hop": 5, "between_forms": ["H", "D"], "atoms_that_move_A": [["Ru", 2.57]], "Ru_at_the_top": {"height_A": 1.22, "neighbours_A": {"Ru": [2.36, 2.42, 2.48, 2.6, 2.69, 2.77, 2.88, 2.92]}, "next_atom_beyond_those_A": 3.18, "Voronoi_volume_A3": 16.3, "Bader_charge_e": 0.01}, "top_over_its_two_ends_eV": {"r²SCAN": [0.33, 1.31]}, "top_over_the_lowest_form_eV": {"r²SCAN": 1.85}}], "lowest_route_along_[1-100]": {"hops_in_a_repeat": 7, "repeat_A": {"[1-100]": 4.68, "[22-4-3]": 0.0}, "highest_hop": 3, "migration_barrier_eV": {"r²SCAN": 1.76, "PBEsol": 1.9, "RPBE": 1.64}}, "lowest_route_along_[22-4-3]": {"hops_in_a_repeat": 20, "repeat_A": {"[1-100]": 0.0, "[22-4-3]": 6.89}, "highest_hop": 5, "migration_barrier_eV": {"r²SCAN": 1.85, "PBEsol": 2.02, "RPBE": 1.72}}}, {"defect": "Mo as an interstitial, or on a site beside an interstitial Ru atom", "searched": {"PET-MAD": {"starts": 143, "forms": 41, "paths": 1040}, "r²SCAN": {"forms": 20, "paths": 8, "further_tops_looked_at": 3}}, "forms": [{"form": "A", "Mo": {"height_A": 0.0, "neighbours_A": {"Ru": [2.54, 2.67, 2.67, 2.75, 2.75, 2.8, 2.8, 2.84, 2.84, 2.9, 2.91, 3.02, 3.02]}, "next_atom_beyond_those_A": 3.58, "Voronoi_volume_A3": 15.3, "from_the_nearest_Ru_site_A": 0.13, "Bader_charge_e": 0.81}, "Ru_atom_farthest_off_a_site": {"height_A": 0.0, "neighbours_A": {"Ru": [2.35, 2.35, 2.46, 2.46, 2.52, 2.52, 2.61, 2.75], "Mo": [2.54]}, "next_atom_beyond_those_A": 3.12, "Voronoi_volume_A3": 12.3, "from_the_nearest_Ru_site_A": 2.06}, "Mo_to_that_A": 2.54, "host_atoms_well_off_their_sites": 1, "over_the_lowest_form_eV": {"r²SCAN": 0.0}}, {"form": "B", "Mo": {"height_A": 0.0, "neighbours_A": {"Ru": [2.62, 2.7, 2.7, 2.78, 2.78, 2.78, 2.79, 2.83, 2.83, 2.98, 2.98, 3.01, 3.02]}, "next_atom_beyond_those_A": 3.6, "Voronoi_volume_A3": 15.9, "from_the_nearest_Ru_site_A": 0.09, "Bader_charge_e": 0.82}, "Ru_atom_farthest_off_a_site": {"height_A": 0.0, "neighbours_A": {"Ru": [2.34, 2.34, 2.46, 2.46, 2.52, 2.52, 2.53, 2.73], "Mo": [2.62]}, "next_atom_beyond_those_A": 3.12, "Voronoi_volume_A3": 12.2, "from_the_nearest_Ru_site_A": 2.05}, "Mo_to_that_A": 2.62, "host_atoms_well_off_their_sites": 1, "over_the_lowest_form_eV": {"r²SCAN": 0.03}}, {"form": "C", "Mo": {"height_A": 0.0, "neighbours_A": {"Ru": [2.7, 2.7, 2.74, 2.74, 2.78, 2.78, 2.79, 2.8, 2.83, 2.84, 2.84, 2.84]}, "next_atom_beyond_those_A": 3.73, "Voronoi_volume_A3": 15.8, "from_the_nearest_Ru_site_A": 0.05, "Bader_charge_e": 0.81}, "Ru_atom_farthest_off_a_site": {"height_A": 0.0, "neighbours_A": {"Ru": [2.34, 2.34, 2.46, 2.46, 2.51, 2.51, 2.51, 2.59, 2.71]}, "next_atom_beyond_those_A": 3.15, "Voronoi_volume_A3": 12.1, "from_the_nearest_Ru_site_A": 2.03}, "Mo_to_that_A": 4.48, "host_atoms_well_off_their_sites": 1, "over_the_lowest_form_eV": {"r²SCAN": 0.06}}, {"form": "D", "Mo": {"height_A": 1.21, "neighbours_A": {"Ru": [2.44, 2.47, 2.49, 2.5, 2.59, 2.6, 2.68, 2.73, 2.95, 3.05, 3.05]}, "next_atom_beyond_those_A": 3.45, "Voronoi_volume_A3": 13.9, "from_the_nearest_Ru_site_A": 0.26, "Bader_charge_e": 0.82}, "Ru_atom_farthest_off_a_site": {"height_A": 0.05, "neighbours_A": {"Ru": [2.33, 2.36, 2.46, 2.5, 2.51, 2.54, 2.6, 2.73], "Mo": [2.49]}, "next_atom_beyond_those_A": 3.04, "Voronoi_volume_A3": 12.2, "from_the_nearest_Ru_site_A": 2.02}, "Mo_to_that_A": 2.49, "host_atoms_well_off_their_sites": 1, "over_the_lowest_form_eV": {"r²SCAN": 0.09}}, {"form": "E", "Mo": {"height_A": 0.0, "neighbours_A": {"Ru": [2.35, 2.35, 2.45, 2.45, 2.53, 2.57, 2.57, 2.59, 2.78]}, "next_atom_beyond_those_A": 3.11, "Voronoi_volume_A3": 12.4, "from_the_nearest_Ru_site_A": 2.06, "Bader_charge_e": 0.78}, "over_the_lowest_form_eV": {"r²SCAN": 0.29}}], "main_hops": [{"hop": 1, "between_forms": ["D", "one that isn't listed"], "atoms_that_move_A": [["Ru", 2.4], ["Ru", 2.26]], "Ru_at_the_top": {"height_A": 0.21, "neighbours_A": {"Ru": [2.29, 2.49, 2.55, 2.56, 2.61, 2.72, 2.82, 2.88], "Mo": [2.38]}, "next_atom_beyond_those_A": 2.95, "Voronoi_volume_A3": 13.8, "Bader_charge_e": -0.09}, "top_over_the_lowest_form_eV": {"r²SCAN": 1.61}}, {"hop": 2, "between_forms": ["E", "D"], "atoms_that_move_A": [["Mo", 2.32], ["Ru", 2.18]], "Mo_at_the_top": {"height_A": 0.23, "neighbours_A": {"Ru": [2.29, 2.38, 2.49, 2.56, 2.6, 2.63, 2.66, 2.78, 2.87]}, "next_atom_beyond_those_A": 2.97, "Voronoi_volume_A3": 13.7, "Bader_charge_e": 0.82}, "top_over_its_two_ends_eV": {"r²SCAN": [1.35, 1.55]}, "top_over_the_lowest_form_eV": {"r²SCAN": 1.64}}, {"hop": 3, "between_forms": ["E", "A"], "atoms_that_move_A": [["Mo", 2.45], ["Ru", 2.42]], "Mo_at_the_top": {"height_A": 0.0, "neighbours_A": {"Ru": [2.29, 2.29, 2.31, 2.55, 2.75, 2.75, 2.75, 2.75]}, "next_atom_beyond_those_A": 3.11, "Voronoi_volume_A3": 13.8, "Bader_charge_e": 0.77}, "top_over_its_two_ends_eV": {"r²SCAN": [1.7, 1.99]}, "top_over_the_lowest_form_eV": {"r²SCAN": 1.99}}, {"hop": 4, "between_forms": ["E", "B"], "atoms_that_move_A": [["Mo", 2.69], ["Ru", 2.49]], "Mo_at_the_top": {"height_A": 0.0, "neighbours_A": {"Ru": [2.28, 2.28, 2.39, 2.61, 2.68, 2.69, 2.78, 2.79]}, "next_atom_beyond_those_A": 3.22, "Voronoi_volume_A3": 14.0, "Bader_charge_e": 0.76}, "top_over_its_two_ends_eV": {"r²SCAN": [1.79, 2.05]}, "top_over_the_lowest_form_eV": {"r²SCAN": 2.08}}], "lowest_route_along_[1-100]": {"hops_in_a_repeat": 6, "repeat_A": {"[1-100]": 4.68, "[22-4-3]": 0.0}, "highest_hop": 4, "migration_barrier_eV": {"r²SCAN": 2.08, "PBEsol": 2.28, "RPBE": 1.96}}, "lowest_route_along_[22-4-3]": {"hops_in_a_repeat": 6, "repeat_A": {"[1-100]": 0.0, "[22-4-3]": 6.89}, "highest_hop": 2, "migration_barrier_eV": {"r²SCAN": 1.64, "PBEsol": 1.7, "RPBE": 1.51}}}], "result": {"in the perfect crystal": {"carried_in_r²SCAN_by": "Mo in place of Ru, with one Ru vacancy", "activation_energy_eV": {"r²SCAN": 5.26, "PBEsol": 5.55, "RPBE": 4.9}}, "along [1-100]": {"carried_in_r²SCAN_by": "Mo in place of Ru, with one Ru vacancy", "activation_energy_eV": {"r²SCAN": 2.84, "PBEsol": 2.97, "RPBE": 2.62}}, "along [22-4-3]": {"carried_in_r²SCAN_by": "Mo in place of Ru, with one Ru vacancy", "activation_energy_eV": {"r²SCAN": 2.93, "PBEsol": 3.04, "RPBE": 2.7}}, "segregation_energy_eV_negative_if_bound": {"r²SCAN": -0.15, "PBEsol": -0.18, "RPBE": -0.13}, "easiest_top_over_the_lowest_state_in_the_perfect_crystal_eV": {"r²SCAN": 2.69, "PBEsol": 2.8, "RPBE": 2.49}, "easiest_direction_less_the_perfect_crystal_eV": {"r²SCAN": -2.42, "PBEsol": -2.58, "RPBE": -2.27}, "agreement": "The methods agree on the sign. In r²SCAN, PBEsol and RPBE the activation energy is lower along the boundary. They span 0.31 eV, or 12% of the largest.", "with_the_segregation_energy_counted": {"about": "That difference plus the segregation energy is the change in the activation energy of the flux of Mo, while it's dilute and in equilibrium with the perfect crystal. A strongly bound one soon fills its sites, and then gains less.", "easiest_direction_less_the_perfect_crystal_eV": {"r²SCAN": -2.57, "PBEsol": -2.76, "RPBE": -2.4}, "agreement": "The methods agree on the sign. In r²SCAN, PBEsol and RPBE that flux has a lower activation energy along the boundary. They span 0.36 eV, or 13% of the largest."}, "log10_rates": {"about": "The common logarithm of (kT/h) exp(−E/kT), per second, with that activation energy as E. The prefactor is assumed, and entropies and correlation are left out, so it may be off by a few powers of ten.", "at_100_C": {"easiest direction": {"r²SCAN": -25.5, "PBEsol": -27.2, "RPBE": -22.5, "spread": 4.7}, "perfect crystal": {"r²SCAN": -58.2, "PBEsol": -62.1, "RPBE": -53.3, "spread": 8.8}}, "at_400_C": {"easiest direction": {"r²SCAN": -8.1, "PBEsol": -9.1, "RPBE": -6.5, "spread": 2.6}, "perfect crystal": {"r²SCAN": -26.2, "PBEsol": -28.4, "RPBE": -23.5, "spread": 4.9}}}}, "structures": {"of": "Mo in place of Ru, with one Ru vacancy, at the boundary, relaxed in r²SCAN", "cell_A": [[4.6836, -6.8859, 0.0], [4.6836, 6.8859, 0.0], [0.0, 0.0, 25.7668]], "boundary_at_z_A": 12.88, "symbols": "Ru Ru Ru Ru Ru Ru Ru Ru Ru Ru Ru Ru Ru Ru Ru Ru Ru Ru Ru Ru Ru Ru Ru Ru Ru Ru Ru Ru Ru Ru Ru Ru Ru Ru Ru Ru Ru Ru Ru Ru Ru Ru Ru Ru Ru Ru Ru Ru Ru Ru Ru Ru Ru Ru Ru Ru Ru Ru Ru Ru Ru Ru Ru Ru Ru Ru Ru Ru Ru Ru Ru Ru Ru Ru Ru Ru Ru Ru Ru Ru Ru Ru Ru Ru Ru Ru Ru Ru Ru Ru Ru Ru Ru Ru Ru Ru Ru Ru Ru Ru Ru Ru Ru Ru Ru Ru Ru Ru Ru Ru Ru Ru Ru Ru Ru Ru Ru Ru Mo", "lowest_form_A": [[2.74, 0.72, 0.0], [4.29, 4.16, 0.0], [0.39, 1.71, 1.16], [1.95, 5.15, 1.16], [4.28, 6.17, 1.78], [2.75, 2.72, 1.78], [2.75, 2.72, 23.99], [4.28, 6.17, 23.99], [1.95, 5.15, 24.6], [0.39, 1.71, 24.6], [7.42, 0.72, 0.0], [8.97, 4.16, 0.0], [5.08, 1.71, 1.16], [6.63, 5.15, 1.16], [8.96, 6.17, 1.78], [7.43, 2.72, 1.78], [7.43, 2.72, 23.99], [8.96, 6.17, 23.99], [6.63, 5.15, 24.6], [5.08, 1.71, 24.6], [1.98, 0.39, 2.63], [0.36, 3.83, 2.63], [4.26, 1.45, 3.58], [2.77, 4.89, 3.57], [0.39, 5.96, 4.35], [1.95, 2.51, 4.36], [2.73, 0.13, 5.22], [4.3, 3.56, 5.22], [1.95, 4.64, 6.04], [0.39, 1.2, 6.04], [2.73, 2.25, 6.92], [4.28, 5.69, 6.9], [0.4, 3.3, 7.74], [1.97, 6.77, 7.72], [2.73, 4.36, 8.6], [4.29, 0.93, 8.6], [0.44, 5.45, 9.35], [1.94, 2.01, 9.46], [2.68, 6.52, 10.31], [4.24, 3.03, 10.34], [1.96, 4.14, 11.15], [0.45, 0.74, 11.24], [4.29, 5.18, 11.72], [1.94, 6.18, 12.88], [0.37, 2.79, 12.88], [4.29, 5.18, 14.04], [0.45, 0.74, 14.54], [1.96, 4.14, 14.62], [2.68, 6.52, 15.46], [4.24, 3.03, 15.42], [0.44, 5.45, 16.42], [1.94, 2.01, 16.31], [4.29, 0.93, 17.17], [2.73, 4.36, 17.16], [1.97, 6.77, 18.05], [0.4, 3.3, 18.02], [2.73, 2.25, 18.84], [4.28, 5.69, 18.87], [1.95, 4.64, 19.73], [0.39, 1.2, 19.73], [4.3, 3.56, 20.54], [2.72, 0.13, 20.55], [1.95, 2.51, 21.41], [0.39, 5.96, 21.41], [4.26, 1.45, 22.19], [2.77, 4.89, 22.19], [1.98, 0.39, 23.14], [0.36, 3.83, 23.14], [6.66, 0.39, 2.62], [5.04, 3.84, 2.63], [8.94, 1.45, 3.57], [7.45, 4.89, 3.58], [5.07, 5.96, 4.35], [6.64, 2.52, 4.35], [7.41, 0.12, 5.21], [8.98, 3.57, 5.22], [6.63, 4.65, 6.04], [5.08, 1.2, 6.04], [7.42, 2.25, 6.9], [8.98, 5.69, 6.91], [5.06, 3.32, 7.73], [6.64, 6.76, 7.74], [7.42, 4.39, 8.59], [8.98, 0.92, 8.61], [5.1, 5.43, 9.35], [6.6, 2.01, 9.34], [7.38, 6.53, 10.29], [9.02, 3.06, 10.3], [6.61, 4.16, 11.1], [5.07, 0.72, 11.14], [7.41, 1.76, 11.73], [8.97, 5.21, 11.72], [6.65, 6.15, 12.89], [5.08, 2.74, 12.88], [8.96, 5.21, 14.04], [7.41, 1.75, 14.04], [5.07, 0.72, 14.63], [6.62, 4.16, 14.66], [7.38, 6.53, 15.48], [9.02, 3.06, 15.48], [5.1, 5.43, 16.42], [6.6, 2.01, 16.42], [8.98, 0.92, 17.16], [7.42, 4.39, 17.18], [6.64, 6.76, 18.03], [5.06, 3.32, 18.04], [7.42, 2.25, 18.87], [8.98, 5.69, 18.86], [6.63, 4.64, 19.73], [5.08, 1.2, 19.73], [8.99, 3.57, 20.55], [7.41, 0.12, 20.55], [6.64, 2.52, 21.41], [5.07, 5.96, 21.41], [8.94, 1.45, 22.2], [7.45, 4.89, 22.19], [6.66, 0.39, 23.14], [5.04, 3.84, 23.14], [2.66, 1.74, 12.9]], "top_of_the_easiest_route_A": [[2.74, 0.72, 0.0], [4.29, 4.16, 0.0], [0.39, 1.71, 1.16], [1.95, 5.15, 1.16], [4.28, 6.17, 1.78], [2.75, 2.72, 1.78], [2.75, 2.72, 23.99], [4.28, 6.17, 23.99], [1.95, 5.15, 24.6], [0.39, 1.71, 24.6], [7.42, 0.72, 0.0], [8.97, 4.16, 0.0], [5.08, 1.71, 1.16], [6.63, 5.15, 1.16], [8.96, 6.17, 1.78], [7.43, 2.72, 1.78], [7.43, 2.72, 23.99], [8.96, 6.17, 23.99], [6.63, 5.15, 24.6], [5.08, 1.71, 24.6], [1.99, 0.39, 2.62], [0.37, 3.83, 2.62], [4.27, 1.45, 3.56], [2.78, 4.89, 3.56], [0.41, 5.95, 4.35], [1.97, 2.5, 4.36], [2.75, 0.12, 5.2], [4.32, 3.57, 5.21], [1.97, 4.63, 6.01], [0.42, 1.19, 6.03], [2.77, 2.24, 6.9], [4.32, 5.69, 6.87], [0.42, 3.31, 7.71], [1.98, 6.73, 7.7], [2.77, 4.34, 8.55], [4.35, 0.95, 8.6], [0.45, 5.45, 9.32], [1.93, 1.97, 9.33], [2.68, 6.42, 10.15], [4.39, 3.1, 10.3], [2.79, 1.64, 11.68], [4.45, 5.52, 11.7], [1.96, 6.19, 12.9], [0.41, 2.79, 12.88], [4.24, 5.19, 14.02], [2.67, 1.79, 14.02], [0.36, 0.72, 14.64], [1.9, 4.18, 14.67], [2.65, 6.55, 15.46], [4.27, 3.07, 15.53], [0.38, 5.45, 16.43], [1.87, 2.02, 16.43], [4.26, 0.94, 17.2], [2.69, 4.4, 17.21], [1.93, 6.78, 18.05], [0.34, 3.33, 18.06], [2.71, 2.26, 18.88], [4.26, 5.7, 18.88], [1.92, 4.65, 19.75], [0.37, 1.21, 19.74], [4.28, 3.58, 20.57], [2.7, 0.14, 20.57], [1.94, 2.52, 21.42], [0.37, 5.96, 21.42], [4.24, 1.46, 22.2], [2.76, 4.9, 22.2], [1.98, 0.39, 23.14], [0.36, 3.84, 23.14], [6.67, 0.39, 2.62], [5.05, 3.83, 2.63], [8.95, 1.45, 3.56], [7.46, 4.89, 3.56], [5.1, 5.95, 4.34], [6.65, 2.5, 4.35], [7.43, 0.12, 5.19], [9.0, 3.56, 5.21], [6.66, 4.62, 6.03], [5.1, 1.2, 6.02], [7.44, 2.23, 6.89], [9.0, 5.69, 6.87], [5.12, 3.3, 7.74], [6.69, 6.75, 7.71], [7.47, 4.34, 8.58], [9.03, 0.94, 8.57], [5.17, 5.42, 9.32], [6.71, 1.97, 9.43], [7.38, 6.48, 10.25], [9.09, 3.08, 10.23], [6.68, 4.13, 11.16], [5.25, 0.79, 11.22], [8.03, 1.32, 11.66], [9.03, 5.24, 11.71], [6.67, 6.22, 12.92], [4.99, 2.82, 12.92], [8.93, 5.17, 14.04], [7.28, 1.83, 13.86], [5.03, 0.74, 14.61], [6.58, 4.17, 14.64], [7.34, 6.54, 15.48], [8.93, 3.04, 15.48], [5.06, 5.46, 16.41], [6.56, 2.02, 16.4], [8.93, 0.94, 17.19], [7.38, 4.39, 17.2], [6.61, 6.77, 18.06], [5.04, 3.33, 18.05], [7.39, 2.26, 18.87], [8.94, 5.7, 18.88], [6.61, 4.65, 19.75], [5.05, 1.21, 19.74], [8.96, 3.58, 20.56], [7.39, 0.14, 20.57], [6.62, 2.52, 21.42], [5.06, 5.96, 21.42], [8.93, 1.45, 22.2], [7.44, 4.9, 22.2], [6.66, 0.39, 23.14], [5.04, 3.84, 23.14], [2.06, 4.09, 11.32]]}, "notes_on_the_results": {"doubts": ["For Mo as an interstitial, or on a site beside an interstitial Ru atom, at the boundary: in this narrow cell it can travel through its periodic image, by a closed row of displaced atoms or by leaving a part of itself behind, which is no lone defect's route. Such forms, and the hops whose proposed paths do so, were set aside. "]}, "run_times": ["search for forms and paths on the learned potential PET-MAD, 29 runs (95 to 121 atoms): 1 to 3,788 s each on 8 vCPUs (AMD EPYC, AMD EPYC 9755, Intel Xeon).", "search for forms and paths on the learned potential PET-MAD, 5 runs (119 to 121 atoms): 32 to 2,909 s each on 16 vCPUs (AMD EPYC, AMD EPYC 9755).", "force constants on the learned potential PET-MAD, from which DFT's optimiser starts, 26 runs (119 to 121 atoms): 33 to 212 s each on 8 vCPUs (AMD EPYC, AMD EPYC 9755, Intel Xeon).", "r²SCAN relaxations of forms, paths and saddles in the DFT code, 32 runs (119 to 121 atoms): 10 to 142 s each on one H100.", "r²SCAN single point, with a search for lower electronic states, in the DFT code, 25 runs (119 to 121 atoms): 38 to 58 s each on one H100.", "PBEsol stresses of the perfect crystal, for its lattice, in the DFT code (2 atoms): 13 s on 16 vCPUs (AMD EPYC).", "PBEsol single point, with a search for lower electronic states, in the DFT code, 10 runs (119 to 121 atoms): 20 to 24 s each on one H100.", "RPBE stresses of the perfect crystal, for its lattice, in the DFT code (2 atoms): 13 s on 16 vCPUs (AMD EPYC).", "RPBE single point, with a search for lower electronic states, in the DFT code, 10 runs (119 to 121 atoms): 21 to 28 s each on one H100.", "r²SCAN single point, with a search for lower electronic states, in the DFT code (120 atoms): 45 s on one H200.", "PBEsol single point, with a search for lower electronic states, in the DFT code (120 atoms): 21 s on one H200.", "RPBE single point, with a search for lower electronic states, in the DFT code (120 atoms): 20 s on one H200.", "r²SCAN relaxations of forms, paths and saddles in the DFT code, 18 runs (95 to 96 atoms): 211 to 2,832 s each on 8 vCPUs (AMD EPYC, Intel Xeon).", "r²SCAN single point, with a search for lower electronic states, in the DFT code, 11 runs (95 to 96 atoms): 617 to 3,116 s each on 8 vCPUs (AMD EPYC, Intel Xeon).", "PBEsol single point, with a search for lower electronic states, in the DFT code, 5 runs (95 to 96 atoms): 238 to 910 s each on 8 vCPUs (AMD EPYC, Intel Xeon).", "RPBE single point, with a search for lower electronic states, in the DFT code, 5 runs (95 to 96 atoms): 251 to 1,050 s each on 8 vCPUs (AMD EPYC, Intel Xeon)."]}